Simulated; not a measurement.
{"formula": "Cu2BeSnSe4", "space_group": "I-4", "property": "surface energy and band edges", "of": {"face": "(1 0 3)", "terminations": ["Se, with Be at 0.35 Å beneath it as cut", "Sn, with Se at 0.49 Å beneath it as cut"]}, "method": {"name": "r²SCAN on a slab, with HSE06 for the band edges that are marked so", "program": "dft", "known_error": "In our tests on ten faces, ionisation energies were on average 0.4 eV off in HSE06 and 0.8 in r²SCAN, and up to 1.1 and 1.7 too low (MgO), and seven faces' affinities 0.3 and 0.4 eV off on average, and up to 0.9 and 1.2; the surface energy is untested."}, "notes": ["The band edges given are the crystal's own.", "The surface stress is rough: in our test on one face of a metal, it went from 0.8 to 1.9 N/m with the mesh and the thickness.", "The cut breaks 5.3 Cu–Se (2.41 to 2.42 Å), 3.6 Sn–Se (2.57 Å) and 1.8 Be–Se (2.25 Å) bonds per nm², for the two new faces together.", "The slab's two sides differ, so its energy and stress are their means, and any pair of numbers is in the order of the terminations.", "The slab is bare and stoichiometric. A learned potential (PET-OMat) chose its cut and starting positions, from which r²SCAN relaxed it, with its middle held. A reconstruction may have been missed.", "The values leave out spin–orbit coupling.", "The remaining notes are on the crystal's structure and ground state.", "r²SCAN puts Cu's and Ag's filled d levels too high, so such a compound's gap is typically 0.6 to 1.1 eV too narrow, and can close."], "caution": "Some of these results are doubtful; see the notes after them.", "values": {"mean_surface_energy_J_per_m2": 0.55, "ionisation_energy_eV": [5.48, 4.97], "electron_affinity_eV": [5.0, 4.49], "ionisation_energy_hse06_eV": [5.7, 5.53], "electron_affinity_hse06_eV": [4.5, 4.33], "work_function_eV": [5.44, 4.93], "mean_tensile_surface_stress_averaged_over_directions_N_per_m": 0.7, "outer_atoms_move_out_from_slab_middle_A": [{"Se": -0.2}, {"Sn": -0.74}]}, "structure": {"cell": {"a": 5.593, "c": 11.016}, "sites": [["Cu", "2a", 0, 0, 0], ["Cu", "2c", 0, 0.5, 0.25], ["Be", "2b", 0, 0, 0.5], ["Sn", "2d", 0, 0.5, 0.75], ["Se", "8g", 0.224, 0.2507, 0.3871]], "relaxed_in": "r²SCAN", "starting_structure": "a calculated one, made by putting other elements into a structure from the Materials Project or the Crystallography Open Database and relaxing it with the learned potential PET-OMat", "slab": {"atoms": 48, "thickness_A": 18.4, "surface_cell": {"a": 5.59, "b": 10.42, "gamma": 105.6}}}, "ground_state": {"method": "r²SCAN", "program": "dft", "energy_above_hull_meV_per_atom": 18, "magnetic_order": "none"}, "notes_on_the_results": {"notes": ["Relaxing moves Sn atoms by up to 1.3 Å, so the values are of a face that has rearranged, and may no longer end as it was cut.", "The slab has next to no gap, because its faces have states of their own or charge passes between them. Moments or a larger reconstruction could open a gap and lower the energy.", "HSE06 was run on a mesh that is coarse for a slab with no gap, so its band edges are less sure.", "Another cut of this face gives 0.54 J/m², as the mean of its two sides."]}, "run_times": {"this_property": ["The learned potential PET-OMat, first guess at the structure, which DFT may not use (8 atoms): 11 s on 4 vCPUs (AMD EPYC).", "The learned potential PET-OMat, screening and relaxations of candidate slabs, 5 runs (at most 128 atoms): from 60 s (1 face) to 7.1 min (14 faces) on 16 vCPUs (AMD EPYC), summing to 12 min.", "r²SCAN single point, 47 runs: from 21 s (32 atoms, 8 k-points, cell with vacuum) to 21 min (144 atoms, 20 k-points, cell with vacuum) on 16 vCPUs (AMD EPYC), summing to 2.8 h.", "r²SCAN single point, 6 runs: from 27 s (8 atoms, 225 k-points) to 49 s (24 atoms, 9 k-points, cell with vacuum) on 4 vCPUs (AMD EPYC), summing to 3.8 min.", "r²SCAN relaxation in a fixed cell, 18 runs (cell with vacuum): from 45 s (24 atoms, 16 k-points, 5 steps) to 20 min (144 atoms, 14 k-points, 8 steps) on 16 vCPUs (AMD EPYC), summing to 80 min.", "HSE06 single point with band energies (8 atoms, 5×5×5 k-mesh, bands at 1 k-point): 47 s on 16 vCPUs (AMD EPYC).", "r²SCAN single point with band energies, 2 runs (8 atoms, bands at 1 k-point): 12 s (5×5×5 k-mesh) and 13 s (128 k-points) on 4 vCPUs (AMD EPYC).", "r²SCAN single point with band energies (48 atoms, 60 k-points, bands at 22 k-points, cell with vacuum): 4.4 min on 16 vCPUs (AMD EPYC).", "HSE06 single point, 2 runs (cell with vacuum): 14 min (24 atoms, 9 k-points) and 29 min (32 atoms, 8 k-points) on 16 vCPUs (AMD EPYC).", "HSE06 single point, 3 runs (cell with vacuum): from 43 min (48 atoms, 6 k-points) to 1.9 h (64 atoms, 4 k-points) on 32 vCPUs (AMD EPYC), summing to 3.8 h.", "Together these used 204 vCPU-hours.", "These runs were for 9 cuts of its faces together."]}}